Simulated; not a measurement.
{"material": "Hf0.5Zr0.5O2 with Ce on 12.5% of the cation sites, as a (111) film at 0% biaxial strain", "wanted": "its permittivity, stiffness and piezoelectric constants", "series": ["Hf0.5Zr0.5O2 with n Ce on cation sites, in a cell of 32 formula units, as a (111) film at 0% strain: the number n changes", "Hf0.5Zr0.5O2 with 4 X on cation sites, in a cell of 32 formula units, as a (111) film at 0% strain: the element X changes", "Fluorite oxides with 4 Ce on cation sites, in a cell of 32 formula units, as a (111) film at 0% strain: the host changes", "Hf0.5Zr0.5O2 with 4 Ce on cation sites, in a cell of 32 formula units, as a (111) film: the strain changes"], "method": "Plane-wave PAW DFT in our DFT code, at 0 K, in a neutral periodic cell of 32 formula units, Hf14Zr14Ce4O64, with a smooth cutoff centred at 570 eV (510 in HSE06). Structures were searched with the learned potential PET-MAD, and relaxed on the forces of r²SCAN+rVV10. The cations are in one fixed quasi-random arrangement. The search for the tetragonal phase leans against forms in which Hf and Zr lose their eighth bond, so such a form can lie lower. The film is a bulk cell with no surfaces, whose plane is held at this strain from the same composition's stress-free polar phase (positive is tensile). It can stretch and shear out of that plane. The other phases are clamped to that plane, each in the lowest of the orientations that fit it best. One that wasn't found may last in an orientation that fits less well. Values in r²SCAN, PBEsol and LDA are each relaxed again in that functional, on its own lattice. Gaps are between the last filled and the first empty level on four k-points that include Γ, after a search for lower electronic states, and HSE06's are on the r²SCAN+rVV10 structures. Optical permittivities and Born charges are by perturbation theory, on k-points that our DFT code refines. The ions' harmonic response, the stiffness and the Berry phases are by finite differences on the k-point (¼, ¼, ¼).", "definitions": "Permittivities are relative and at fixed strain, stiffnesses are at fixed field, and piezoelectric constants are the proper ones. All are those of one domain, with no part from moving walls, hopping defects or a change of phase. Axes 1, 2 and 3 are x, y and z, which lie along or near each cell's a, b and c. In the polar phase a is the long axis, and c points along the polarisation as counted from the fluorite structure. The tetragonal phase has a cell like the fluorite's, and its fourfold axis is that of its largest shift, which is usually a. d33f is along the normal of the film, with the plane across it clamped. A mean is a third of the trace. Stiffnesses are the slopes of the stress in the strained state, and C13 is that of σ3. The effective polar frequency is that at which one vibration with all the Born charges' strength would give the ions' part of the permittivity. The shifts are means along axis 3, for a field or a strain along it, and linearity is tested only there. Coordinations are Hoppe's effective ones.", "known_errors": ["Mean errors of r²SCAN+rVV10 against measurements at room temperature, with marks that were set beforehand: monoclinic and polar fluorites' static permittivity, 17% on 4 values (mark 25%); bulk yttria-stabilised zirconia's static permittivity, 21% on 4 values (mark 20%) and 44% on 1 change with doping, which misses; doped tetragonal and cubic films' static permittivity, 41% on 6 values (mark 25%), which misses; yttria-stabilised zirconia's optical permittivity, 9% on 1 value (mark 10%).", "For HfO2 and its alloys alone, the sizes were off by these amounts: static permittivity −31 to +145% (8 values).", "For ZrO2 and its alloys alone, the sizes were off by these amounts: static permittivity −11 to +27% (6 values); optical permittivity +9% (1 value).", "Laboratories differ by up to about half on these permittivities. Stiffnesses, piezoelectric constants, strained films and uncompensated vacancies weren't checked against measurements.", "Against denser k-meshes, in one or two doped cells, the semilocal permittivities, stiffnesses and e33 moved by 0.2% at most, and the shears' e by under 2%, but the one k-point splits tetragonal HfO2's two equal principal values by up to 6%.", "In 16 polar cells VASP, along our DFT code's patterns of shifts, differed on average by 2.9% in the ions' part of ε33, 3.7% in e33 and 0.6% in C33.", "In 3 doped hafnias, the standard deviation between two or three quasi-random arrangements was 0 to 2% in the monoclinic phase's mean static permittivity, 1 to 5% in the polar one's, 18 to 39% in the tetragonal one's and 7 to 43% in e33.", "In 5 doped zirconias, the standard deviation between two or three quasi-random arrangements was 0 to 1% in the monoclinic phase's mean static permittivity, 1 to 10% in the polar one's, 2 to 7% in the tetragonal one's and 3 to 32% in e33."], "doubts": ["Some of these results are doubtful; see the notes after them."], "phases": {"polar orthorhombic (Pca2₁)": {"mean_static_permittivity": {"r²SCAN+rVV10": 25.6, "r²SCAN": 26.4, "PBEsol": 27.2, "LDA": 25.7}, "static_permittivity_normal_to_the_film": {"r²SCAN+rVV10": 25.6, "r²SCAN": 26.5, "PBEsol": 27.2, "LDA": 25.5}, "static_permittivity_11_22_33": {"r²SCAN+rVV10": [22.1, 27.0, 27.7], "r²SCAN": [22.6, 28.1, 28.5], "PBEsol": [23.5, 29.0, 28.9], "LDA": [22.2, 27.3, 27.5]}, "mean_optical_permittivity": {"r²SCAN+rVV10": 5.17, "r²SCAN": 5.15, "PBEsol": 5.66, "LDA": 5.66}, "e33_C_per_m2": {"r²SCAN+rVV10": -1.57, "r²SCAN": -1.39, "PBEsol": -1.44, "LDA": -1.6}, "e31_C_per_m2": {"r²SCAN+rVV10": -1.46, "r²SCAN": -1.74, "PBEsol": -1.32, "LDA": -0.95}, "e32_C_per_m2": {"r²SCAN+rVV10": -1.52, "r²SCAN": -1.51, "PBEsol": -1.4, "LDA": -1.32}, "e15_C_per_m2": {"r²SCAN+rVV10": -0.16, "r²SCAN": -0.23, "PBEsol": -0.14, "LDA": -0.05}, "e24_C_per_m2": {"r²SCAN+rVV10": 0.69, "r²SCAN": 0.67, "PBEsol": 0.73, "LDA": 0.76}, "d33f_pm_per_V": {"r²SCAN+rVV10": -2.51, "r²SCAN": -2.86, "PBEsol": -2.26, "LDA": -1.77}, "C11_C22_C33_GPa": {"r²SCAN+rVV10": [362, 388, 380], "r²SCAN": [339, 386, 382], "PBEsol": [349, 375, 369], "LDA": [384, 395, 386]}, "C23_C13_C12_GPa": {"r²SCAN+rVV10": [136, 119, 147], "r²SCAN": [134, 110, 136], "PBEsol": [135, 120, 144], "LDA": [145, 138, 163]}, "C44_C55_C66_GPa": {"r²SCAN+rVV10": [85, 82, 117], "r²SCAN": [83, 76, 112], "PBEsol": [79, 76, 110], "LDA": [84, 84, 119]}, "gap_eV": {"r²SCAN+rVV10": 2.29, "r²SCAN": 2.25, "PBEsol": 2.01, "LDA": 2.07, "HSE06": 3.86}, "lattice_constants_A": {"r²SCAN+rVV10": [5.283, 5.099, 5.129], "r²SCAN": [5.3, 5.11, 5.143], "PBEsol": [5.271, 5.093, 5.121], "LDA": [5.224, 5.057, 5.082]}, "what_explains_them_in_r²SCAN+rVV10": {"angles_deg": [89.9, 90.0, 90.0], "volume_per_cation_site_A3": 34.54, "density_g_per_cm3": 8.053, "by_element": {"Ce": {"coordination": 6.8, "bond_A": 2.271, "bader_charge_e": 2.41, "mean_born_charge_e": 5.53, "shift_against_O_pm_per_MV_per_cm": 1.22, "shift_against_O_pm_per_percent_of_strain": -1.75}, "Hf": {"coordination": 6.8, "bond_A": 2.138, "bader_charge_e": 2.73, "mean_born_charge_e": 5.31, "shift_against_O_pm_per_MV_per_cm": 0.87, "shift_against_O_pm_per_percent_of_strain": -1.06}, "Zr": {"coordination": 6.7, "bond_A": 2.149, "bader_charge_e": 2.69, "mean_born_charge_e": 5.39, "shift_against_O_pm_per_MV_per_cm": 0.93, "shift_against_O_pm_per_percent_of_strain": -1.08}, "O": {"coordination": 3.4, "bond_A": 2.154, "bader_charge_e": -1.34, "mean_born_charge_e": -2.69}}, "mean_stress_in_the_plane_GPa": 0.4, "anions'_mean_polar_shift_A": 0.265, "effective_polar_frequency_per_cm": 291, "ions'_part_of_the_permittivity_33": {"linear": 22.6, "between fields of ±1 MV/cm": 22.6}, "with_the_ions_clamped": {"e33_C_per_m2": 0.64, "C33_GPa": 423}, "ions'_part_of_e33_C_per_m2": {"linear": -2.21, "between strains of ±0.5%": -2.21}}}, "tetragonal (P4₂/nmc)": {"orientation": "It has its fourfold axis at about 55° to the film's normal.", "mean_static_permittivity": {"r²SCAN+rVV10": 38.9, "r²SCAN": 40.2, "PBEsol": 40.6, "LDA": 44.5}, "static_permittivity_normal_to_the_film": {"r²SCAN+rVV10": 37.3, "r²SCAN": 39.6, "PBEsol": 38.7, "LDA": 43.8}, "static_permittivity's_principal_values": {"r²SCAN+rVV10": [22.2, 45.4, 49.0], "r²SCAN": [22.4, 48.7, 49.4], "PBEsol": [24.1, 47.0, 50.8], "LDA": [23.1, 49.6, 61.0]}, "mean_optical_permittivity": {"r²SCAN+rVV10": 5.2, "r²SCAN": 5.18, "PBEsol": 5.71, "LDA": 5.75}, "gap_eV": {"r²SCAN+rVV10": 2.46, "r²SCAN": 2.42, "PBEsol": 2.16, "LDA": 2.36, "HSE06": 3.97}, "lattice_constants_A": {"r²SCAN+rVV10": [5.222, 5.13, 5.118], "r²SCAN": [5.243, 5.144, 5.128], "PBEsol": [5.204, 5.123, 5.111], "LDA": [5.15, 5.062, 5.073]}, "share_of_Hf_and_Zr_with_eight_bonds_of_those_that_vacancies_allow": {"r²SCAN+rVV10": 0.61, "r²SCAN": 0.54, "PBEsol": 0.57, "LDA": 1.0}, "what_explains_them_in_r²SCAN+rVV10": {"angles_deg": [89.6, 90.8, 90.3], "volume_per_cation_site_A3": 34.27, "density_g_per_cm3": 8.116, "by_element": {"Ce": {"coordination": 7.6, "bond_A": 2.303, "bader_charge_e": 2.41, "mean_born_charge_e": 5.38, "shift_against_O_pm_per_MV_per_cm": 1.28}, "Hf": {"coordination": 6.4, "bond_A": 2.124, "bader_charge_e": 2.73, "mean_born_charge_e": 5.34, "shift_against_O_pm_per_MV_per_cm": 1.74}, "Zr": {"coordination": 6.8, "bond_A": 2.163, "bader_charge_e": 2.7, "mean_born_charge_e": 5.46, "shift_against_O_pm_per_MV_per_cm": 1.75}, "O": {"coordination": 3.3, "bond_A": 2.161, "bader_charge_e": -1.34, "mean_born_charge_e": -2.7}}, "mean_stress_in_the_plane_GPa": -0.3, "anions'_mean_tetragonal_shift_along_a_b_c_A": [0.25, 0.02, 0.07], "effective_polar_frequency_per_cm": 226, "ions'_part_of_the_permittivity_33": {"linear": 40.2, "between fields of ±1 MV/cm": 41.1}}}, "monoclinic (P2₁/c)": {"not_found": "It relaxed to a structure nearer to the polar phase. It ended 0.35 Å rms from the pure polar phase, with 8 atoms over 0.7 Å from its sites, and 47% of the way to the monoclinic phase."}}, "r²SCAN+rVV10_structure_of_the_polar_phase": {"cell_A": [[10.566, 0.012, 0.012], [-0.011, 10.198, 0.012], [-0.011, 0.012, 10.258]], "fractional_positions": {"Ce": "0.9901 0.9994 0.9950; 0.7590 0.4992 0.7449; 0.4902 0.4982 0.4939; 0.5081 0.2474 0.2421", "Hf": "0.9856 0.9906 0.5016; 0.0169 0.7567 0.2505; 0.9861 0.4898 0.4961; 0.0168 0.2623 0.7482; 0.7358 0.7618 0.5005; 0.7360 0.2517 0.4980; 0.5163 0.7624 0.7580; 0.5155 0.7613 0.2490; 0.4845 0.4963 0.9986; 0.5134 0.2547 0.7494; 0.2646 0.9864 0.2547; 0.2342 0.7553 0.9993; 0.2314 0.7584 0.5018; 0.2353 0.2630 0.0011", "Zr": "0.0168 0.7556 0.7476; 0.9853 0.4909 0.0032; 0.0161 0.2578 0.2545; 0.7636 0.9929 0.7477; 0.7693 0.9876 0.2537; 0.7354 0.7611 0.0069; 0.7666 0.4899 0.2509; 0.7356 0.2608 0.9960; 0.4814 0.9895 0.0003; 0.4840 0.9860 0.5059; 0.2646 0.9911 0.7503; 0.2663 0.4903 0.7511; 0.2609 0.4955 0.2472; 0.2342 0.2559 0.5020", "O": "0.8626 0.8564 0.8722; 0.8845 0.8540 0.6235; 0.8689 0.8524 0.3767; 0.8816 0.8505 0.1303; 0.9365 0.5944 0.8268; 0.8252 0.5930 0.5566; 0.9344 0.5881 0.3163; 0.8170 0.5905 0.0708; 0.8735 0.3503 0.8765; 0.8882 0.3525 0.6192; 0.8673 0.3533 0.3753; 0.8852 0.3576 0.1269; 0.9283 0.0941 0.8054; 0.8171 0.0843 0.5637; 0.9372 0.0872 0.3227; 0.8154 0.0966 0.0788; 0.6143 0.8987 0.8780; 0.6334 0.8912 0.6280; 0.6167 0.8871 0.3796; 0.6328 0.8951 0.1299; 0.6772 0.6675 0.8370; 0.5859 0.6558 0.5965; 0.6748 0.6522 0.3323; 0.5670 0.6606 0.0763; 0.6071 0.3875 0.8762; 0.6344 0.3757 0.6234; 0.6271 0.3869 0.3717; 0.6357 0.3969 0.1188; 0.6834 0.1606 0.8156; 0.5663 0.1522 0.5716; 0.6856 0.1484 0.3276; 0.5722 0.1554 0.0563; 0.3658 0.8555 0.8777; 0.3843 0.8519 0.6286; 0.3643 0.8470 0.3772; 0.3839 0.8570 0.1268; 0.4351 0.5913 0.8221; 0.3166 0.5960 0.5761; 0.4276 0.5937 0.3056; 0.3168 0.5926 0.0654; 0.3647 0.3552 0.8732; 0.3794 0.3479 0.6270; 0.3563 0.3601 0.3725; 0.3790 0.3650 0.1165; 0.4287 0.0900 0.8220; 0.3160 0.0869 0.5738; 0.4301 0.0741 0.3288; 0.3224 0.0995 0.0837; 0.1215 0.8843 0.8694; 0.1338 0.8927 0.6228; 0.1155 0.8923 0.3758; 0.1413 0.8863 0.1291; 0.1837 0.6550 0.8236; 0.0688 0.6556 0.5721; 0.1795 0.6575 0.3269; 0.0686 0.6586 0.0747; 0.1176 0.3918 0.8753; 0.1333 0.3930 0.6250; 0.1141 0.3915 0.3751; 0.1340 0.3968 0.1243; 0.1754 0.1511 0.8332; 0.0685 0.1562 0.5743; 0.1847 0.1551 0.3250; 0.0740 0.1689 0.0800"}}, "notes_on_the_results": {"doubts": ["In r²SCAN+rVV10, r²SCAN and PBEsol the tetragonal cell has distorted with the cell's own period, and only 54 to 61% of the Hf and Zr that could have eight bonds keep them. That can halve its permittivity. The other methods are in a less distorted form."]}, "run_times": ["one phase's search with PET-MAD, and its r²SCAN+rVV10 relaxations in our DFT code, 3 runs (96 atoms): 217 to 258 s each on 4 vCPUs (AMD EPYC).", "one phase's search with PET-MAD, and its r²SCAN+rVV10 relaxations in our DFT code, 3 runs (96 atoms): 190 to 460 s each on 8 vCPUs (AMD EPYC, Intel Xeon).", "one phase's r²SCAN+rVV10 relaxations in our DFT code as a clamped film, with starts and steps from PET-MAD, 3 runs (96 atoms): 161 to 537 s each on 8 vCPUs (AMD EPYC, Intel Xeon).", "r²SCAN+rVV10 relaxations and responses to fields and strains, for 2 phases, in our DFT code (96 atoms): 2,905 s on 16 vCPUs (AMD EPYC).", "the phases relaxed again in r²SCAN, in our DFT code, with steps from PET-MAD (96 atoms): 403 s on 8 vCPUs (Intel Xeon).", "r²SCAN relaxations and responses to fields and strains, for 2 phases, in our DFT code (96 atoms): 2,027 s on 16 vCPUs (Intel Xeon).", "the phases relaxed again in PBEsol, in our DFT code, with steps from PET-MAD (96 atoms): 279 s on 8 vCPUs (Intel Xeon).", "PBEsol relaxations and responses to fields and strains, for 2 phases, in our DFT code (96 atoms): 1,648 s on 16 vCPUs (Intel Xeon).", "the phases relaxed again in LDA, in our DFT code, with steps from PET-MAD (96 atoms): 146 s on 8 vCPUs (AMD EPYC).", "LDA relaxations and responses to fields and strains, for 2 phases, in our DFT code (96 atoms): 1,656 s on 16 vCPUs (Intel Xeon).", "HSE06 single points in our DFT code, with a search for lower electronic states (96 atoms): 30 s on one H100."]}